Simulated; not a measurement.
{"formula": "EuNiGeSi", "space_group": "Cmcm", "property": "relaxed structure and formation energy", "method": {"name": "r²SCAN", "program": "dft", "known_error": "On alloys and other crystals with few anions or none in our tests, it missed measured formation enthalpies by 0.05 eV per atom and volumes by 1.5% on average. Its competing phases and elements may have used any of our builds. Put on one zero, their energies agreed within 0.13 meV per atom in nine of ten, but about one magnetic run in fifty ended in another state."}, "notes": ["A learned potential took the relaxation's first steps, and DFT finished it. No distortion of lower symmetry was looked for, except any that an order of spins or orbitals brings, so the crystal may be unstable against one.", "The hull is built from a list of measured and predicted phases of these elements, in the same method. Most of those were relaxed by a learned potential and then loosely by DFT, which in a few left the potential's cell as it was.", "In our tests the cohesive energies of 22 transition metals missed by 0.4 eV per atom on average, and a compound carries its elements' errors in proportion.", "The states at the Fermi level are averaged over about 0.1 eV.", "Our list of phases has no other structure of this formula, so none was compared.", "r²SCAN puts Eu's filled 4f levels too high, which narrows the gap of a compound of divalent Eu or closes it, and its volume can be 5% too small. It also binds trivalent Eu too weakly, by about 0.6 eV for each Eu atom beyond its usual error, in our test against measurement.", "r²SCAN can choose the wrong magnetic order in a metal."], "structure": {"cell": {"a": 4.164, "b": 16.785, "c": 4.074}, "sites": [["Eu", "4c", 0, 0.1096, 0.25], ["Ni", "4c", 0, 0.3154, 0.25], ["Ge", "4c", 0, 0.4559, 0.25], ["Si", "4c", 0, 0.7501, 0.25]], "relaxed_in": "r²SCAN", "before_relaxation": {"source": "a guess, made by putting other elements into another crystal's structure, and relaxing or resizing it with learned potentials", "space_group": "Cmcm", "cell": {"a": 4.154, "b": 16.822, "c": 4.071}, "sites": [["Eu", "4c", 0, 0.1099, 0.25], ["Ni", "4c", 0, 0.3158, 0.25], ["Ge", "4c", 0, 0.4563, 0.25], ["Si", "4c", 0, 0.7501, 0.25]]}}, "values": {"formation_energy_eV_per_atom": -0.712, "energy_above_hull_meV_per_atom": 0, "cohesive_energy_eV_per_atom": 4.56, "band_gap_eV": 0.0, "states_at_fermi_level_per_eV_per_atom": 0.58, "unenhanced_sommerfeld_coefficient_mJ_per_K2_per_mol_of_atoms": 1.37, "density_g_per_cm3": 7.26, "volume_Å3_per_atom": 17.8, "magnetic_order": "antiferromagnetic", "kind_of_order_is_decided_in_this_method": true, "net_moment_μB_per_formula_unit": 0.0, "dimensions_of_bonding": 3, "is_polar": false, "nearest_neighbours_Å": {"Ni–Si": 2.31, "Ni–Ge": 2.36, "Eu–Ge": 3.11}, "neighbours": {"Eu": "6 Ge (4 at 3.11 and 2 at 3.32 Å), 4 Si (2 at 3.11 and 2 at 3.15 Å) and 4 Ni at 3.17 Å", "Ni": "4 Si (2 at 2.31 and 2 at 2.35 Å), 1 Ge at 2.36 Å and 4 Eu at 3.17 Å", "Ge": "1 Ni at 2.36 Å, 2 Ge at 2.52 Å and 6 Eu (4 at 3.11 and 2 at 3.32 Å)", "Si": "4 Ni (2 at 2.31 and 2 at 2.35 Å), 4 Si at 2.91 Å and 4 Eu (2 at 3.11 and 2 at 3.15 Å)"}, "shortest_distances_of_other_pairs_Å": {"Ni–Ni": 3.65}, "lowest_mixture_of_other_formulas": [{"formula": "EuNiGe2", "space_group": "Cmcm", "share_of_atoms": 0.5, "formation_energy_eV_per_atom": -0.658, "structure_is_from": "the Materials Project"}, {"formula": "EuNiSi2", "space_group": "Cmcm", "share_of_atoms": 0.5, "formation_energy_eV_per_atom": -0.699, "structure_is_from": "the Materials Project"}], "energy_above_that_mixture_meV_per_atom": -34}, "notes_on_the_results": {"notes": ["The formation energy is relative to distorted bcc Eu (antiferromagnetic in r²SCAN), ferromagnetic fcc Ni, diamond Ge and diamond Si.", "The relaxed crystal is itself among the listed phases, one built by analogy with a form of GdNiGeSi."]}, "run_times": {"relaxation_and_ground_state": ["The learned potential PET-OMat, first guess at the structure, which DFT may not use (8 atoms): 9 s on 4 vCPUs (AMD EPYC).", "r²SCAN single point, 4 runs (8 atoms, spin-polarised): from 15 s (64 k-points) to 37 s (320 k-points, light settings) on 4 vCPUs (Intel Xeon), summing to 1.9 min.", "r²SCAN single point, 9 runs (spin-polarised): from 19 s to 64 s (both of those: 16 atoms, 160 k-points, light settings) on 16 vCPUs (Intel Xeon), summing to 5.3 min.", "r²SCAN relaxation, 2 runs (spin-polarised): 22 s (8 atoms, 270 k-points, 5 steps) and 68 s (16 atoms, 288 k-points, 4 steps) on 16 vCPUs (Intel Xeon).", "r²SCAN single point with band energies, 2 runs (16 atoms, 288 k-points, bands at 240 k-points, spin-polarised): 1.7 to 2.0 min each on 16 vCPUs (Intel Xeon).", "Together these used 2.9 vCPU-hours."]}}